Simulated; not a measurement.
{"formula": "LuPO4", "space_group": "I4_1/amd", "property": "the elastic constants, and the bulk, shear and Young's moduli", "method": {"name": "small strains, starting from the crystal as relaxed in BLYP", "program": "our DFT code", "run_in": "BLYP", "as_run": ["Our DFT code strained the relaxed crystal, in BLYP."], "by_quantity": ["bulk modulus: BLYP, Hill's mean"], "in_general": "The cell is strained slightly along each independent direction, its atoms are relaxed, and the elastic constants are read from the stresses, in the ground state's own method and magnetic order. The moduli are Hill's means for a dense polycrystal at 0 K. They say how a perfect crystal gives at first, and nothing of when it yields or breaks. Our DFT code, VASP or ABINIT gives the forces and stresses, and our own scripts fit the constants to them. Outside our DFT code they also relax the atoms, and they correct VASP's stress for its cutoff."}, "notes": ["Our DFT code strained the relaxed crystal, in BLYP."], "values": {"bulk_modulus_in_GPa": 134, "shear_modulus_in_GPa": 66, "Young's_modulus_in_GPa": 170}, "structure": {"origin_choice": 2, "cell": {"a": 6.931, "c": 6.05}, "sites": [["Lu", "4a", 0, 0.75, 0.125], ["P", "4b", 0, 0.25, 0.375], ["O", "16h", 0, 0.0751, 0.2127]], "relaxed_in": "BLYP", "starting_structure": "a measured one from the Crystallography Open Database"}, "notes_on_the_results": {"notes": ["Elastic constants in GPa (atoms relaxed under strains of about 1%, x along a and y in the plane of a and b): C₁₁ = 241, C₁₂ = 25.7, C₁₃ = 93.4, C₃₃ = 350, C₄₄ = 74.0, C₆₆ = 24.2.", "A polycrystal, by Hill's mean: bulk modulus 134 GPa, shear modulus 66.1 GPa, Young's modulus 170 GPa, Poisson's ratio 0.29."]}, "run_times": {"this_calculation": ["Our DFT code, BLYP relaxation in a fixed cell for the elastic constants, 4 runs (12 atoms, 5×5×5 k-mesh): from 10 s (4 steps) to 23 s (5 steps) on 4 vCPUs, summing to 63 s."]}}